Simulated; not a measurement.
{"formula": "CdBe4Te5", "space_group": "I-4m2", "property": "surface energy and band edges", "of": {"face": "(1 0 1)", "terminations": ["Be, with Te at 0.19 Å, Be at 0.76 Å, Te at 0.94 Å and Cd at 1.58 Å beneath it as cut", "Te, with Be at 0.18 Å, Te at 0.75 Å, Be at 0.94 Å and Te at 1.50 Å beneath it as cut"]}, "method": {"name": "r²SCAN+rVV10 on a slab", "program": "dft"}, "notes": ["The cut breaks 6.6 Be–Te (2.45 to 2.47 Å) and 1.6 Cd–Te (2.78 Å) bonds per nm², for the two new faces together.", "The slab's two sides differ, so its energy and stress are their means, and any pair of numbers is in the order of the terminations.", "The slab is bare and stoichiometric. A learned potential (PET-OMat) chose its cut.", "The values leave out spin–orbit coupling.", "The remaining notes are on the crystal's structure and ground state.", "The gap in r²SCAN+rVV10 is typically 20 to 30% too narrow, by our tests.", "With spin–orbit coupling a gap in r²SCAN+rVV10 is usually too narrow, so it needn't be nearer the real one than the gap without."], "caution": "Some of these results are doubtful; see the notes after them.", "structure": {"cell": {"a": 4.074, "c": 29.612}, "sites": [["Cd", "2a", 0, 0, 0], ["Be", "4e", 0, 0, 0.2033], ["Be", "4e", 0, 0, 0.3905], ["Te", "2c", 0, 0.5, 0.25], ["Te", "4f", 0, 0.5, 0.0637], ["Te", "4f", 0, 0.5, 0.6565]], "relaxed_in": "r²SCAN+rVV10", "starting_structure": "a calculated one, made by putting other elements into a structure from the Materials Project or the Crystallography Open Database and relaxing it with the learned potential PET-OMat", "slab": {"atoms": 50, "thickness_A": 20.2, "surface_cell": {"a": 4.07, "b": 15.08, "gamma": 97.8}}}, "values": {"mean_surface_energy_J_per_m2": null, "ionisation_energy_eV": null, "electron_affinity_eV": null}, "ground_state": {"method": "r²SCAN+rVV10", "program": "dft", "energy_above_hull_meV_per_atom": 34, "magnetic_order": "none"}, "notes_on_the_results": {"notes": ["As cut, the slab has an electric field inside, from a polar cut or from charge that passes between its sides, and it wasn't relaxed. Another termination of this face needn't have one. Such a field tilts a slab's levels, and makes its energy depend on its thickness. So its figures are unreliable, and none is given as a value."], "on_the_method": {"known_error": "None applies, since it gives no value."}}, "run_times": {"this_property": ["The learned potential PET-OMat, first guess at the structure, which DFT may not use (10 atoms): 21 s on 4 vCPUs (AMD EPYC).", "The learned potential PET-OMat, screening and relaxations of candidate slabs, 4 runs (at most 128 atoms): from 35 s (1 face) to 6.8 min (14 faces) on 16 vCPUs, summing to 10 min.", "r²SCAN+rVV10 relaxation in a fixed cell (50 atoms, 3 k-points, cell with vacuum, 4 steps): 2.4 min on 4 vCPUs (Intel Xeon Platinum 8488C).", "r²SCAN+rVV10 relaxation in a fixed cell (80 atoms, 3 k-points, cell with vacuum, 5 steps): 53 s on 16 vCPUs (AMD EPYC).", "r²SCAN+rVV10 single point, 7 runs: from 10 s (10 atoms, 60 k-points) to 2.0 min (10 atoms, 952 k-points) on 4 vCPUs, summing to 5.3 min.", "r²SCAN+rVV10 single point, 2 runs (cell with vacuum): 45 s (80 atoms, 4 k-points) and 2.5 min (50 atoms, 56 k-points) on 16 vCPUs (AMD EPYC).", "r²SCAN+rVV10 single point with band energies, 3 runs (cell with vacuum): from 49 s (40 atoms, 16 k-points, bands at 28 k-points) to 3.5 min (90 atoms, 5 k-points, bands at 15 k-points) on 16 vCPUs (AMD EPYC), summing to 6.3 min.", "r²SCAN+rVV10 single point with band energies (10 atoms, 49 k-points, bands at 1 k-point): 8 s on 4 vCPUs (AMD EPYC).", "HSE06 single point with band energies (10 atoms, 49 k-points, bands at 3 k-points): 20 s on 16 vCPUs (AMD EPYC).", "r²SCAN+rVV10 single point, 7 runs (cell with vacuum): from 17 s (50 atoms, 3 k-points) to 2.2 min (50 atoms, 56 k-points) on 16 vCPUs (AMD EPYC), summing to 5.0 min.", "r²SCAN+rVV10 single point, 2 runs (20 atoms, cell with vacuum): 16 s (9 k-points) and 36 s (16 k-points) on 4 vCPUs (AMD EPYC).", "HSE06 single point, 3 runs (cell with vacuum): from 28 s (20 atoms, 9 k-points) to 2.8 min (60 atoms, 3 k-points) on 16 vCPUs (AMD EPYC), summing to 5.7 min.", "r²SCAN+rVV10 relaxation in a fixed cell, 4 runs (cell with vacuum): from 15 s (20 atoms, 9 k-points, 6 steps) to 80 s (90 atoms, 4 k-points, 5 steps) on 16 vCPUs (AMD EPYC), summing to 2.8 min.", "r²SCAN+rVV10 single point with band energies (10 atoms, 25 k-points, bands at 1 k-point): 7 s on 4 vCPUs (Intel Xeon 6975P-C).", "Together these used 9.8 vCPU-hours.", "These runs were for 5 cuts of its faces together."]}}